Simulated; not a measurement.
{"formula": "KWCl6", "space_group": "C2/c", "property": "relaxed structure and formation energy", "method": {"name": "r²SCAN+U+rVV10 (U = 3 eV on W)", "program": "dft", "known_error": "On oxides and halides with a U in our tests, it missed measured formation enthalpies by 0.03 eV per atom and volumes by 2% on average. Its competing phases and elements may have used any of our builds. Put on one zero, their energies agreed within 0.13 meV per atom in nine of ten, but about one magnetic run in fifty ended in another state."}, "notes": ["The values with spin–orbit coupling rest on a further run, with no atom moved and the spins started along c. All the others leave it out.", "The hull is built from a list of measured and predicted phases of these elements, in the same method. Most of those were relaxed by a learned potential and then loosely by DFT, which in a few left the potential's cell as it was.", "The energies of the metals with a U, and of O₂, F₂ and Cl₂, each have a shift that is fitted to measured formation enthalpies.", "A label such as Cl1 counts that element's sites, in the structure's order.", "The formation energy is relative to bcc K, W's fitted energy and Cl₂'s fitted energy.", "The formation energy isn't corrected for spin–orbit coupling.", "The magnetic orders were compared without spin–orbit coupling, which is strong on W, and can change which is lowest.", "r²SCAN+U+rVV10 can choose the wrong magnetic order, or give one to a crystal that really has none.", "A U can give moments to a compound with one d electron that really has none, as it does the metal SrVO₃, and VO₂, whose ions really pair."], "caution": "Some of these results are doubtful; see the notes after them.", "structure": {"cell": {"a": 9.623, "b": 8.368, "c": 10.903, "beta": 95.78}, "sites": [["K", "4e", 0, 0.5041, 0.25], ["W", "4c", 0.25, 0.25, 0], ["Cl", "8f", 0.0285, 0.1758, 0.9199], ["Cl", "8f", 0.1813, 0.4803, 0.5101], ["Cl", "8f", 0.1899, 0.2024, 0.202]], "relaxed_in": "r²SCAN+U+rVV10 (U = 3 eV on W)", "before_relaxation": {"source": "a calculated one from the Alexandria database", "space_group": "C2/c", "cell": {"a": 11.042, "b": 8.145, "c": 11.173, "beta": 92.83}, "sites": [["K", "4e", 0, 0.5059, 0.25], ["W", "4c", 0.25, 0.25, 0], ["Cl", "8f", 0.0681, 0.1583, 0.9096], ["Cl", "8f", 0.1713, 0.4799, 0.5071], ["Cl", "8f", 0.1768, 0.1939, 0.19]]}}, "values": {"formation_energy_eV_per_atom": -1.321, "energy_above_hull_meV_per_atom": 0, "band_gap_eV": 1.4, "gap_is_direct": false, "least_direct_gap_eV": 1.42, "density_g_per_cm3": 3.31, "volume_Å3_per_atom": 27.3, "magnetic_order": "antiferromagnetic", "kind_of_order_is_decided_in_this_method": true, "net_moment_μB_per_formula_unit": 0.0, "band_gap_with_spin_orbit_eV": 1.38, "dimensions_of_bonding": 3, "is_polar": false, "nearest_neighbours_Å": {"W–Cl": 2.31, "K–Cl": 3.18}, "neighbours": {"K": "10 Cl at 3.18 to 3.41 Å", "W": "6 Cl (2 at 2.31, 2 at 2.36 and 2 at 2.37 Å) [WCl₆ octahedron]", "Cl1": "1 W at 2.31 Å and 1 K at 3.25 Å", "Cl2": "1 W at 2.36 Å and 2 K at 3.18 and 3.29 Å", "Cl3": "1 W at 2.37 Å and 2 K at 3.19 and 3.41 Å"}, "lowest_mixture_of_other_formulas": [{"formula": "K2WCl6", "space_group": "Fm-3m", "share_of_atoms": 0.562, "formation_energy_eV_per_atom": -1.645, "structure_is_from": "the Materials Project"}, {"formula": "WCl6", "space_group": "R-3", "share_of_atoms": 0.438, "formation_energy_eV_per_atom": -0.898, "structure_is_from": "the Materials Project"}], "energy_above_that_mixture_meV_per_atom": -3}, "measured": ["Measured on KWCl6 (phase not stated): formation enthalpy -996 kJ/mol, or -1.29 eV/atom (single crystal).", "Measured on KWCl6 (phase not stated): formation enthalpy -996 kJ/mol (single crystal)."], "notes_on_the_results": {"notes": ["DFT reaches this structure both by itself and after a learned potential has taken the relaxation's first steps. No distortion of lower symmetry was looked for, except any that an order of spins or orbitals brings, so the crystal may be unstable against one.", "The crystal's relaxation moved far from the starting structure.", "Another structure of this formula, one from the Materials Project in space group C2/c too, lies 4 meV per atom below the crystal, which counts as a tie, and its volume is about 6% smaller.", "Occupations of the d shells' natural orbitals, out of 1 for each spin, with U = 3 eV on W: W, majority 0.98, 0.47, 0.43, 0.33, 0.32 and minority 0.43, 0.42, 0.27 × 2, 0.20.", "The electrons with a U may settle in several states, and this is the lowest that a search found in this cell.", "The band gap is indirect, from the zone-boundary point k = (0.5, 0.5, 0) to Γ. The least direct gap lies at the zone-boundary point k = (0, 0, 0.5). Here k is in the reciprocal axes of the conventional cell.", "The gap in r²SCAN+U+rVV10 may be too narrow, but a U on Mo or W can also open a gap in a crystal that is really a metal."]}, "run_times": {"relaxation_and_ground_state": ["The learned potential PET-MAD, first guess at the structure, which DFT may not use (16 atoms): 18 s on 4 vCPUs (AMD EPYC).", "r²SCAN+U+rVV10 single point, 23 runs (spin-polarised): from 5 s (16 atoms, 24 k-points) to 62 s (32 atoms, 32 k-points, light settings) on 16 vCPUs, summing to 8.8 min.", "r²SCAN+U+rVV10 single point, 3 runs (16 atoms): from 10 s (24 k-points, light settings) to 36 s (18 k-points, spin-polarised) on 4 vCPUs (Intel Xeon), summing to 81 s.", "r²SCAN+U+rVV10 search for the lowest filling of the orbitals, 3 runs (16 atoms, 9 k-points, spin-polarised, light settings): 59 s to 12 min each on 4 vCPUs (Intel Xeon), summing to 20 min.", "r²SCAN+U+rVV10 relaxation, 4 runs (16 atoms, spin-polarised): from 13 s (16 k-points, 2 steps) to 32 s (16 k-points, 8 steps) on 16 vCPUs (Intel Xeon), summing to 1.7 min.", "r²SCAN+U+rVV10 single point with band energies, 3 runs (16 atoms, spin-polarised): from 25 s (16 k-points, bands at 17 k-points) to 70 s (96 k-points, bands at 132 k-points) on 16 vCPUs (Intel Xeon), summing to 2.6 min.", "r²SCAN+U+rVV10+SOC single point with band energies (16 atoms, 16 k-points, bands at 17 k-points): 40 s on 16 vCPUs (Intel Xeon).", "Together these used 5.1 vCPU-hours."]}}